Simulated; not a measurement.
{"formula": "Lu5Sn3", "space_group": "P6_3/mcm", "property": "Mössbauer parameters", "of": {"nucleus": "119Sn"}, "method": {"name": "r²SCAN", "program": "dft", "known_error": "In our tests its isomer shifts missed 27 measured ones by 0.12 mm/s on average, and its splittings were typically a quarter off, and too large for tin(II)."}, "notes": ["The parameters are for atoms at rest. Velocities are for the γ ray of 23.87 keV. The splitting has the sign of eQVzz, for the excited level's tabulated quadrupole moment Q of −132 mb (Stone, IAEA, INDC(NDS)-0833, 2021).", "The isomer shift is against CaSnO₃ or SnO₂, from the density at the nucleus by a straight line that is fitted to the measured shifts of 27 sites. How well it ranks similar crystals hasn't been tested.", "Spin–orbit coupling is left out, which can move the gradients at and beside Lu and Sn. In our tests it moved some heavy elements' by next to nothing, and Bi's in Bi₂Se₃ by over half."], "values": {"sites": {"Sn": {"isomer_shift_mm_per_s": 1.75, "quadrupole_splitting_mm_per_s": -0.87, "Vzz_1e21_V_per_m2": 10.5, "asymmetry": 0.02, "Vzz_axis": "along c"}}}, "structure": {"cell": {"a": 8.717, "c": 6.356}, "sites": [["Lu", "4d", "1/3", "2/3", 0], ["Lu", "6g", 0.2374, 0, 0.25], ["Sn", "6g", 0.6054, 0, 0.25]], "relaxed_in": "r²SCAN", "starting_structure": "a calculated one from the Materials Project"}, "ground_state": {"method": "r²SCAN", "program": "dft", "energy_above_hull_meV_per_atom": 0, "magnetic_order": "none"}, "notes_on_the_results": {"notes": ["By Löwdin's projections, Sn's valence shell holds 1.27 s and 3.23 p electrons, of which the p orbital along the axis of Vzz holds 1.01 electrons, and the two across it 1.11 each on average. These counts move charge from anions to cations, so they compare only between sites with like neighbours, and to about 0.03 electron. In our tests an imbalance of under 0.2 electron followed the gradient poorly. In a few test crystals an s electron was worth about +3.6 mm/s of shift, and a p electron −0.4."]}, "run_times": {"this_property": ["r²SCAN single point with electric field gradients (16 atoms, 640 k-points): 36 s on 16 vCPUs (AMD EPYC).", "r²SCAN single point with electric field gradients (16 atoms, 288 k-points): 76 s on 4 vCPUs (AMD EPYC).", "r²SCAN single point (16 atoms, 288 k-points): 1.7 min on 4 vCPUs (AMD EPYC).", "Together these used 21 vCPU-minutes."]}}